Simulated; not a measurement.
{"formula": "NbAgAu2", "space_group": "P4/mmm", "property": "plasma frequency and Fermi velocity", "method": {"name": "r²SCAN", "program": "The DFT code and BoltzTraP2 26.3.1", "known_error": "In our tests on 28 metals, its plasma frequencies missed the measured ones by 13% in the median and were mostly too high, most of all in the magnets Fe and FeSn, at 1.7 and 2.6 times the measured."}, "notes": ["BoltzTraP2 interpolated the bands from 654 irreducible k-points. The sums over the Fermi surface are at 300 K, without spin–orbit coupling. The plasma frequency is Drude's, unscreened. All electrons are taken to have one mean free path λ, which isn't calculated. Correlations that make electrons heavier are left out."], "values": {"plasma_frequency_eV": 6.2, "rms_fermi_velocity_1e5_m_per_s": 6.57, "resistivity_times_mean_free_path_1e-16_ohm_m2": 8.97, "lowest_plasma_frequency_eV": 4.71, "highest_plasma_frequency_eV": 6.82, "resistivity_times_mean_free_path_along_best_axis_1e-16_ohm_m2": 7.6, "resistivity_times_mean_free_path_along_worst_axis_1e-16_ohm_m2": 14.0}, "structure": {"cell": {"a": 2.903, "c": 8.25}, "sites": [["Nb", "1a", 0, 0, 0], ["Ag", "1b", 0, 0, 0.5], ["Au", "2h", 0.5, 0.5, 0.2458]], "relaxed_in": "r²SCAN", "starting_structure": "a calculated one from the Alexandria database"}, "ground_state": {"method": "r²SCAN", "program": "dft", "energy_above_hull_meV_per_atom": 19, "magnetic_order": "none"}, "notes_on_the_results": {"notes": ["The plasma frequency is 6.82 eV in the ab plane and 4.71 along c, with a root mean square of 6.20. On their own k-mesh, these sums have 0.59 states per eV and atom at the Fermi level.", "The resistivity times λ is 7.60 × 10⁻¹⁶ Ω m² in the ab plane and 14.0 along c, with a harmonic mean of 8.97."]}, "run_times": {"this_property": ["r²SCAN single point with band energies, 5 runs (4 atoms, 600 k-points): from 6 s (bands at 105 k-points) to 12 s (bands at 320 k-points) on 4 vCPUs (AMD EPYC), summing to 46 s.", "BoltzTraP2, band interpolation and Boltzmann transport, 3 runs (4 atoms, 5 bands): from 11 s (105 irreducible k-points) to 13 s (270 irreducible k-points) on 4 vCPUs (Intel Xeon), summing to 35 s.", "Together these used 5.4 vCPU-minutes."]}}